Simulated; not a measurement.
{"title": "CH₃* + H* → CH₄(g), at two bonded surface atoms (In–CH₃ and P–H) on InP(111)A-2×2", "sort": "recombinative desorption", "process": "epitaxy on InP from the vapour, or its doping, pretreatment or contamination", "equation": "CH₃* + H* → CH₄(g)", "surface": "InP(111)A-2×2: one In vacancy in each 2×2 unit. It is clean but for the reacting site. The site is two bonded surface atoms (In and P), of which the first bears CH₃ and the second H. In the equation, * marks a group on the surface.", "series": [{"series": "recombinative desorption, as the face changes (reaction: CH₃* + H* → CH₄(g); crystal: InP; cover of the other sites: none)", "what_changes": "the face", "here": "(111)A-2×2, at two bonded surface atoms (In–CH₃ and P–H)"}, {"series": "recombinative desorption, as the crystal changes (reaction: CH₃* + H* → CH₄(g); face: (111)A-2×2; cover of the other sites: none; site: two bonded surface atoms)", "what_changes": "the crystal", "here": "InP, at two bonded surface atoms (In–CH₃ and P–H)"}, {"series": "recombinative desorption, as the reaction changes (crystal: InP; face: (111)A-2×2; cover of the other sites: none; site: two bonded surface atoms)", "what_changes": "the reaction", "here": "CH₃* + H* → CH₄(g), at two bonded surface atoms (In–CH₃ and P–H)"}], "method": {"slab": "The slab has 8 atomic layers, and was built at the bulk's r²SCAN+rVV10 lattice constants. Its lowest two layers are held, as is the underside's ending of H on three dangling bonds in four. The top's reconstruction and cover were chosen, and weren't tested against others. For this record DFT relaxed all but the 33 held atoms of the slab's 107 (In₄₅P₄₈CH₁₃), in a periodic cell of 14.42 by 14.42 Å at 60° (1.80 nm²) that is 30 Å high.", "dft": "Plane-wave PAW DFT in our DFT code, with a cutoff of 510 eV (around which the plane waves fade out), a 2×2 mesh of k-points shifted from Γ by 0.5 and 0.5 of a step, Gaussian smearing of 0.02 eV and a dipole correction. Each gas is one molecule in a box, at the same cutoff. Structures were converged on r²SCAN+rVV10's own forces, to 0.03 eV/Å unless a doubt says otherwise, by our optimiser, in which a learned potential only chooses the next point. Each energy is then a single point with a search for lower electronic states, magnetic ones included. The values in HSE06-D3(BJ), rev-vdW-DF2, RPBE and ωB97M-V are such single points on r²SCAN+rVV10's structures, and not those methods' own minima or saddles. RPBE has no dispersion term, so can put a state that dispersion binds, as it does a large adsorbed molecule, far too high.", "search": "Paths were searched with the potential PET-MAD (PET-MAD-S 1.6, learned from r²SCAN without spin), with D3(BJ) added. From 1 choice of reacting atoms it relaxed 96 poses with the bonds half made, tried to climb from 2 of them to saddles, and drove the bonds from 10 other starts, and found 9 paths, repeats included. One of the lowest paths was then tried in DFT. Each saddle has a negative curvature in DFT, and was followed down on both sides. A lower path, or another reaction altogether, may exist.", "zero_point_terms": "They are harmonic, from the vibrations of 11 atoms at and around the reacting bonds, with all the others held. Each is for r²SCAN+rVV10's own states, and needn't suit a method whose value is between others.", "warnings": "The optimiser's points go through the program's interface for dynamics, which can warn of a trajectory's energy whenever the search jumps to an unrelated structure. A real change of electronic state at a given structure shows against its single point, and is then listed as a doubt."}, "known_errors": ["This sort of step missed our check against measurements. Against 6 measured barriers to the desorption of H₂ from Si, Ge and diamond, and of HCl and HBr from Ge, with zero-point terms added and the lowest of our mechanisms for each, r²SCAN+rVV10 was off by 0.33 eV on average (15% of their mean size), and too high in 4. On the same structures the error was 0.34 eV (15%) in HSE06-D3(BJ), 0.43 eV (19%) in rev-vdW-DF2, 0.49 eV (21%) in RPBE. Of 8 differences over 0.3 eV between those cases, r²SCAN+rVV10 had the right sign in 8, and was off by 0.63 eV (39%) on average. Most of the references rest on desorption peaks with an assumed prefactor, and are uncertain by about 15%. The largest misses, on diamond, are each for one mechanism. ", "In 94 random steps of this kind, a second search with two to four times the tries found a path more than 0.1 eV lower, or one with no barrier, in 6, where barriers averaged 1.0 eV. Six slower ones hadn't ended, and neither search can find a mechanism that wasn't among its routes.", "On our structures, mostly of non-metals, VASP's single points repeated 133 of r²SCAN+rVV10's barriers to 0.008 eV on average (1% of their mean size), and 159 reaction energies to 0.012 eV (1%). A finer k-mesh moved such values by under 0.01 eV on average (under 1%), and by 0.17 eV at most.", "Energies are electronic ones, extrapolated to no smearing, with no zero-point, thermal or entropy terms and no spin–orbit coupling. They hold for this slab and coverage, and the slab's size wasn't varied for this case."], "doubts": ["Some of these results are doubtful; see the notes after them."], "reacting_bonds": {"site_and_mechanism": "the two groups join and leave", "bonds_to_form": ["C104–H103"], "bonds_to_break": ["In4–C104", "P13–H103"]}, "outcome": "One saddle was found on the path.", "values": [{"quantity": "barrier", "definition": "The energy of the saddle less that of the surface before the step. The path itself starts 0.57 eV above the latter, and no barrier between those two was calculated.", "eV": {"r²SCAN+rVV10": 1.7, "HSE06-D3(BJ)": 1.78, "rev-vdW-DF2": 1.61, "RPBE": 1.73, "ωB97M-V": 1.98}, "agreement": "The slab's 4 methods with dispersion span 0.37 eV, or 22% of r²SCAN+rVV10's value.", "zero_point_term_to_add_eV": {"r²SCAN+rVV10": -0.1}}, {"quantity": "reverse barrier", "definition": "The energy of the saddle less that of the path's end.", "eV": {"r²SCAN+rVV10": 2.14, "HSE06-D3(BJ)": 2.2, "rev-vdW-DF2": 2.13, "RPBE": 2.28, "ωB97M-V": 2.39}, "agreement": "The slab's 4 methods with dispersion span 0.26 eV, or 12% of r²SCAN+rVV10's value.", "zero_point_term_to_add_eV": {"r²SCAN+rVV10": -0.16}}, {"quantity": "reaction energy", "definition": "The energy of the products apart less that of the surface before the step. It's negative where the step releases energy. The surface after is the lowest of 2 relaxed forms.", "eV": {"r²SCAN+rVV10": -0.29, "HSE06-D3(BJ)": -0.25, "rev-vdW-DF2": -0.42, "RPBE": -0.63, "ωB97M-V": -0.25}, "agreement": "The slab's 4 methods with dispersion agree on the sign, and span 0.17 eV, or 59% of r²SCAN+rVV10's value. RPBE, without dispersion, has the same sign as r²SCAN+rVV10.", "zero_point_term_to_add_eV": {"r²SCAN+rVV10": 0.04}}, {"quantity": "reaction energy before anything leaves", "definition": "The energy of the path's end less that of the surface before the step.", "eV": {"r²SCAN+rVV10": -0.44, "HSE06-D3(BJ)": -0.42, "rev-vdW-DF2": -0.53, "RPBE": -0.55, "ωB97M-V": -0.41}, "agreement": "The slab's 4 methods with dispersion agree on the sign, and span 0.12 eV, or 27% of r²SCAN+rVV10's value. RPBE, without dispersion, has the same sign as r²SCAN+rVV10.", "zero_point_term_to_add_eV": {"r²SCAN+rVV10": 0.06}}, {"quantity": "desorption energy of what leaves", "definition": "The energy of the products apart less that of the path's end. It includes the surface's relaxation afterwards, and no barrier to it was searched for.", "eV": {"r²SCAN+rVV10": 0.15, "HSE06-D3(BJ)": 0.17, "rev-vdW-DF2": 0.11, "RPBE": -0.08, "ωB97M-V": 0.16}, "agreement": "The slab's 4 methods with dispersion agree on the sign, and span 0.06 eV, or 40% of r²SCAN+rVV10's value. RPBE, without dispersion, has the opposite sign to r²SCAN+rVV10.", "zero_point_term_to_add_eV": {"r²SCAN+rVV10": -0.03}}], "rate_constants": {"about": "log₁₀ of rates in s⁻¹ over one saddle at one site, by harmonic transition-state theory. Each takes its method's energies, and r²SCAN+rVV10's quantum vibrations of the atoms that the zero-point terms cover, with those under 50 cm⁻¹ raised to that. The spread is that of the methods with dispersion. It isn't the whole error, since tunnelling, other paths, anharmonic motion and the other atoms' entropy are left out. None is given where a barrier is too low for the theory, or from a molecule that the method binds by under 3kT. They haven't been checked against measurements, and aren't rates of growth or etching.", "tables": [{"of": "From the surface before the step over the saddle.", "rates": [{"celsius": 400, "log10_per_second": {"r²SCAN+rVV10": 1.0, "HSE06-D3(BJ)": 0.3, "rev-vdW-DF2": 1.6, "RPBE": 0.7, "ωB97M-V": -1.2}, "spread_in_decades": 2.8}, {"celsius": 550, "log10_per_second": {"r²SCAN+rVV10": 3.2, "HSE06-D3(BJ)": 2.7, "rev-vdW-DF2": 3.7, "RPBE": 3.0, "ωB97M-V": 1.4}, "spread_in_decades": 2.3}, {"celsius": 700, "log10_per_second": {"r²SCAN+rVV10": 4.7, "HSE06-D3(BJ)": 4.3, "rev-vdW-DF2": 5.2, "RPBE": 4.6, "ωB97M-V": 3.2}, "spread_in_decades": 2.0}]}]}, "states": {"about": "All of these are r²SCAN+rVV10's, unless a key names another method. An atom's number is its place in the cell, and a bonded neighbour is any atom within about 1.3 times the sum of the covalent radii, which at a saddle can be a mere contact. Energies count from the surface before the step, with any arriving gas far away. An imaginary wavenumber is from DFT's curvature along a direction that the optimiser's model gave, so its size is a lower limit. Stiff vibrations are the harmonic ones above 1300 cm⁻¹, of the atoms around the reacting bonds alone. A slab's gap and edges are those of the whole thin slab at its k-points, surface states and underside included, so they aren't the material's own. Those points omit Γ, so they can overstate even the slab's gap, and serve only to compare states. Where a molecule has no bound empty level, its LUMO is a state of its box. The dipole is the whole cell's, and is positive where its positive end is on top.", "in_order": [{"state": "the surface before the step", "is": "a minimum", "energy_eV": 0.0, "lengths_Å": {"C104–H103": 4.15, "In4–C104": 2.17, "P13–H103": 1.42}, "stiff_vibrations_per_cm": [1449, 1452, 2361, 3029, 3119, 3127], "bonded_neighbours_Å": {"In4": "C104 2.17, P17 2.55, P14 2.61, P13 2.63", "P13": "H103 1.42, In3 2.51, In25 2.57, In4 2.63", "H103": "P13 1.42", "C104": "H105 1.09, H106 1.09, H107 1.09, In4 2.17"}, "bader_charges_e": {"In4": 1.05, "P13": -0.17, "H103": -0.46, "C104": -0.36}, "gap_eV": {"r²SCAN+rVV10": 1.5, "HSE06-D3(BJ)": 1.9}, "band_edges_from_the_vacuum_eV": {"r²SCAN+rVV10": {"highest_filled": -4.58, "lowest_empty": -3.07}, "HSE06-D3(BJ)": {"highest_filled": -4.78, "lowest_empty": -2.88}}, "dipole_e_Å": 0.08}, {"state": "the path's start", "is": "a minimum", "energy_eV": 0.57, "lengths_Å": {"C104–H103": 3.97, "In4–C104": 2.17, "P13–H103": 1.44}}, {"state": "the saddle", "is": "a saddle", "energy_eV": 1.7, "lengths_Å": {"C104–H103": 1.63, "In4–C104": 2.36, "P13–H103": 1.65}, "angles_deg": {"In4–C104–H103": 56, "P13–H103–C104": 175}, "imaginary_wavenumber_per_cm": 1150, "stiff_vibrations_per_cm": [1438, 1446, 2999, 3078, 3121], "bonded_neighbours_Å": {"In4": "H103 1.99, C104 2.36, P17 2.50, P14 2.57, P13 2.74", "P13": "H103 1.65, In3 2.49, In25 2.59, In4 2.74", "H103": "P13 1.65, In4 1.99", "C104": "H107 1.09, H106 1.09, H105 1.10, In4 2.36"}, "bader_charges_e": {"In4": 0.99, "P13": -0.72, "H103": 0.08, "C104": -0.39}, "gap_eV": {"r²SCAN+rVV10": 1.52, "HSE06-D3(BJ)": 1.91}, "dipole_e_Å": 0.14}, {"state": "the path's end", "is": "a minimum", "energy_eV": -0.44, "lengths_Å": {"C104–H103": 1.09, "In4–C104": 3.41, "P13–H103": 3.6}, "bonded_neighbours_Å": {"In4": "P17 2.50, P13 2.50, P14 2.59", "P13": "In3 2.50, In4 2.50, In25 2.60", "H103": "C104 1.09", "C104": "H106 1.09, H107 1.09, H105 1.09, H103 1.09"}, "bader_charges_e": {"In4": 0.85, "P13": -0.76, "H103": -0.02, "C104": -0.01}, "gap_eV": {"r²SCAN+rVV10": 1.5, "HSE06-D3(BJ)": 1.88}, "dipole_e_Å": 0.23}, {"state": "the surface after the step", "is": "a minimum", "bonded_neighbours_Å": {"In4": "P13 2.50, P17 2.50, P14 2.59", "P13": "In4 2.50, In3 2.50, In25 2.60"}, "bader_charges_e": {"In4": 0.82, "P13": -0.75}, "gap_eV": {"r²SCAN+rVV10": 1.49, "HSE06-D3(BJ)": 1.88}, "band_edges_from_the_vacuum_eV": {"r²SCAN+rVV10": {"highest_filled": -4.51, "lowest_empty": -3.01}, "HSE06-D3(BJ)": {"highest_filled": -4.69, "lowest_empty": -2.81}}, "dipole_e_Å": 0.15}, {"state": "the leaving gas", "is": "a molecule of CH₄", "lengths_Å": {"C104–H103": 1.09}, "bonded_neighbours_Å": {"H103": "C104 1.09", "C104": "H105 1.09, H106 1.09, H103 1.09, H107 1.09"}, "bader_charges_e": {"H103": 0.0, "C104": 0.02}, "homo_lumo_gap_eV": {"r²SCAN+rVV10": 9.74, "HSE06-D3(BJ)": 10.18}}]}, "structures": {"about": "Positions in Å of the reacting groups and the atoms that hold them, with the vacuum along +z. The slab is periodic in its plane, so two bonded atoms may be printed a cell apart. The minima and saddles are r²SCAN+rVV10's.", "the path's start": "In3 13.33 2.17 17.83; In4 9.51 4.51 18.63; P13 10.83 2.27 17.59; P14 7.15 4.19 17.61; P17 10.67 6.59 17.73; In25 10.79 2.04 15.02; H103 11.22 3.59 17.18; C104 9.55 4.04 20.75; H105 9.03 4.82 21.31; H106 9.05 3.09 20.91; H107 10.58 3.98 21.09", "the saddle": "In3 13.19 2.23 17.80; In4 9.71 4.26 18.06; P13 10.74 1.76 17.64; P14 7.18 4.15 17.57; P17 10.70 6.53 17.73; In25 10.75 2.08 15.08; H103 10.16 2.56 18.97; C104 9.70 3.43 20.27; H105 9.21 4.33 20.64; H106 9.08 2.58 20.54; H107 10.68 3.35 20.76", "the path's end": "In3 13.12 2.24 17.79; In4 9.79 4.17 17.80; P13 10.66 1.82 17.72; P14 7.20 4.16 17.60; P17 10.66 6.51 17.71; In25 10.79 2.04 15.14; H103 9.45 3.58 20.63; C104 9.19 4.50 21.15; H105 9.10 5.33 20.44; H106 8.25 4.36 21.66; H107 9.98 4.74 21.86"}, "notes_on_the_results": {"doubts": ["The path's start lies 0.57 eV above the surface before the step. No path up to it was converged, so a higher saddle may lie there."]}, "run_times": ["relaxations with the learned potential PET-MAD and D3(BJ) (107 atoms): 77 s on 8 vCPUs (AMD EPYC).", "search for the step's paths with the learned potential PET-MAD and D3(BJ) (107 atoms): 2,555 s on 16 vCPUs (AMD EPYC).", "r²SCAN+rVV10 relaxation in our DFT code, with the learned potential PET-MAD choosing the steps, 3 runs (102 to 107 atoms): 85 to 235 s each on 16 vCPUs (AMD EPYC, Intel Xeon).", "r²SCAN+rVV10 single point in our DFT code, with a search for lower electronic states, 7 runs (102 to 107 atoms): 183 to 439 s each on 16 vCPUs (AMD EPYC, AMD EPYC 9755, Intel Xeon).", "r²SCAN+rVV10 search for saddles and their ends in our DFT code, with the learned potential PET-MAD choosing the steps (107 atoms): 1,034 s on 16 vCPUs (AMD EPYC).", "r²SCAN+rVV10 relaxation of a molecule in our DFT code, with the learned potential PET-MAD choosing the steps (5 atoms): 33 s on 8 vCPUs (AMD EPYC).", "r²SCAN+rVV10 single point of a molecule in our DFT code, with a search for lower electronic states (5 atoms): 37 s on 8 vCPUs (AMD EPYC).", "rev-vdW-DF2 single point of a molecule in our DFT code, with a search for lower electronic states (5 atoms): 16 s on 8 vCPUs (AMD EPYC).", "RPBE single point of a molecule in our DFT code, with a search for lower electronic states (5 atoms): 9 s on 8 vCPUs (AMD EPYC).", "HSE06-D3(BJ) single point of a molecule in our DFT code, with a search for lower electronic states (5 atoms): 17 s on 8 vCPUs (AMD EPYC).", "ωB97M-V single point of a molecule in our DFT code, with a search for lower electronic states (5 atoms): 41 s on 8 vCPUs (AMD EPYC).", "rev-vdW-DF2 single point in our DFT code, with a search for lower electronic states (107 atoms): 288 s on 16 vCPUs (AMD EPYC 9755).", "RPBE single point in our DFT code, with a search for lower electronic states (107 atoms): 146 s on 16 vCPUs (AMD EPYC).", "HSE06-D3(BJ) single point in our DFT code, with a search for lower electronic states (107 atoms): 33 s on one H100.", "ωB97M-V single point in our DFT code, with a search for lower electronic states (107 atoms): 111 s on one H100.", "rev-vdW-DF2 single points on 3 structures in our DFT code, with a search for lower electronic states (107 atoms): 600 s on 16 vCPUs (AMD EPYC).", "RPBE single points on 3 structures in our DFT code, with a search for lower electronic states (107 atoms): 472 s on 16 vCPUs (Intel Xeon 6975P-C).", "HSE06-D3(BJ) single points on 3 structures in our DFT code, with a search for lower electronic states (107 atoms): 116 s on one H100.", "ωB97M-V single points on 3 structures in our DFT code, with a search for lower electronic states (107 atoms): 338 s on one H100.", "r²SCAN+rVV10 force constants by finite differences in our DFT code, 4 runs (102 to 107 atoms): 885 to 3,904 s each on 16 vCPUs (AMD EPYC, Intel Xeon).", "r²SCAN+rVV10 force constants by finite differences in our DFT code (5 atoms): 78 s on 8 vCPUs (AMD EPYC)."]}